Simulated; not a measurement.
{"formula": "MgAlO(PO4)", "space_group": "P2_1/c", "property": "refractive index and optical absorption", "method": {"name": "r²SCAN by independent particles, moved to HSE06's gap, without excitons, local fields, phonons or spin–orbit coupling", "program": "dft", "known_error": "In our tests on 54 crystals with direct gaps over 1.2 eV, it missed the refractive index measured below the gap by 3% on average, while Abbe numbers were about a quarter too high, and absorption near the edge was often only half the measured."}, "notes": ["The onsets share the error of HSE06's gap. In our tests on 19 crystals other than halides to which it gave over 6 eV, HSE06 missed the measured gap, mostly an edge of absorption, by 0.65 eV on average, and was usually too narrow.", "The remaining notes are on the crystal's structure and ground state.", "The gap in r²SCAN is typically 20 to 30% too narrow, by our tests."], "structure": {"cell": {"a": 7.124, "b": 10.326, "c": 5.263, "beta": 90.32}, "sites": [["Mg", "4e", 0.0205, 0.1426, 0.0927], ["Al", "4e", 0.3597, 0.1705, 0.6757], ["P", "4e", 0.2208, 0.5936, 0.913], ["O", "4e", 0.0896, 0.6849, 0.0599], ["O", "4e", 0.1164, 0.5397, 0.6797], ["O", "4e", 0.2712, 0.21, 0.9725], ["O", "4e", 0.2782, 0.0166, 0.5916], ["O", "4e", 0.3957, 0.6672, 0.8281]], "relaxed_in": "r²SCAN", "starting_structure": "a calculated one from the Materials Project"}, "values": {"refractive_index_at_long_wavelengths": 1.55, "electronic_permittivity": 2.39, "refractive_index_at_589_nm": 1.56, "birefringence_at_long_wavelengths": 0.004, "birefringence_at_589_nm": 0.005, "abbe_number": 84, "onset_of_direct_absorption_at_1_per_μm_eV": 7.78, "onset_above_band_gap_eV": 0.81, "onset_of_direct_absorption_at_10_per_μm_eV": 8.72, "direct_absorption_at_589_nm_per_μm": 0, "efficiency_of_an_ideal_solar_cell_0.5_μm_thick_by_direct_absorption_percent": 0.0}, "ground_state": {"method": "r²SCAN", "program": "dft", "energy_above_hull_meV_per_atom": 1, "magnetic_order": "none"}, "notes_on_the_results": {"notes": ["Every transition is moved up by 1.15 eV, which makes the least direct gap 7.02 eV, as in HSE06. The band gap in HSE06 is 6.97 eV, and without phonons nothing is absorbed between the two.", "The transition across r²SCAN's least direct gap, at Γ, is weak: its Kane energy 2|p|²/m is 0.37 eV, as a mean over polarisations. The first transition at that point whose mean Kane energy is 1 eV or more lies 1.25 eV higher.", "Direct absorption that is under 1 per μm, but can still matter in a thick piece, begins at the least direct gap of 7.02 eV.", "Some polarisation reaches 1 per μm at 7.18 eV, and at 8.28 eV all of them do, a spread of 1.10 eV. The first polarisation lies at 29° from c and the last at 23° from a, 85° apart.", "Up to 14 eV, the mean ε₂, smoothed, has a peak of 2.9 at 12.9 eV."]}, "run_times": {"this_property": ["HSE06 single point with band energies (32 atoms, 18 k-points, bands at 1 k-point): 79 s on 16 vCPUs (AMD EPYC).", "r²SCAN single point with independent-particle optics, 2 runs (32 atoms, 48 k-points): 9 s (1 k-point for the optics, 62 empty bands) and 3.3 min (93 empty bands) on 16 vCPUs (AMD EPYC).", "Together these used 77 vCPU-minutes."]}}